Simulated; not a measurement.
{"formula": "V2RuRh9", "space_group": "P4/mmm", "property": "Mössbauer parameters", "of": {"nucleus": "99Ru"}, "method": {"name": "r²SCAN", "program": "dft", "known_error": "In our tests its isomer shifts missed 11 measured ones by 0.06 mm/s on average, of a range of 1.9."}, "notes": ["The parameters are for atoms at rest. Velocities are for the γ ray of 89.4 keV. The coupling is eQVzz, for the excited level's tabulated quadrupole moment Q of +231 mb (Stone, IAEA, INDC(NDS)-0833, 2021).", "The hyperfine field rests on the calculated magnetic order, leaves out its orbital and dipolar parts, which can be as large, and isn't given as a value. In our tests on two oxides, with parallel spins, it was 0.9 and 2.9 times the measured one.", "The isomer shift is against Ru metal, from the density at the nucleus by a straight line that is fitted to the measured shifts of 11 sites. Four of those are complex ions, which we calculated in salts of our own choice. We haven't compared this nucleus's calculated couplings with measured ones.", "The gradients are those of the magnetic state, whose order, uneven filling of the orbitals or slight distortion can give a site a gradient or an asymmetry that the structure's symmetry forbids.", "The remaining notes are on the crystal's structure and ground state.", "r²SCAN can give a metal moments that are too large, or that the real one lacks, and can choose the wrong order."], "caution": "Some of these results are doubtful; see the notes after them.", "values": {"sites": {"Ru": {"isomer_shift_mm_per_s": -0.1, "quadrupole_coupling_mm_per_s": -0.08, "Vzz_1e21_V_per_m2": -0.98, "asymmetry": 0, "Vzz_axis": "along c", "contact_hyperfine_field_T": null}}}, "structure": {"cell": {"a": 3.781, "c": 11.361}, "sites": [["V", "2g", 0, 0, 0.3351], ["Ru", "1a", 0, 0, 0], ["Rh", "1c", 0.5, 0.5, 0], ["Rh", "2e", 0, 0.5, 0.5], ["Rh", "2h", 0.5, 0.5, 0.3339], ["Rh", "4i", 0, 0.5, 0.1692]], "relaxed_in": "r²SCAN", "starting_structure": "a calculated one from the Alexandria database"}, "ground_state": {"method": "r²SCAN", "program": "dft", "energy_above_hull_meV_per_atom": 39, "magnetic_order": "antiferromagnetic"}, "notes_on_the_results": {"notes": ["At Ru, a coarser mesh of k-points changes the quadrupole coupling by 0.02 mm/s.", "At Ru the calculation gives a contact hyperfine field of size 15.7 T.", "By Löwdin's projections, Ru's d orbitals hold 7.17 electrons, and dxy + dx²−y² − (dxz + dyz)/2 − dz² is −0.04, with z along the axis of Vzz. These counts move charge from anions to cations, so they compare only between sites with like neighbours, and to about 0.03 electron. A positive imbalance makes Vzz more positive, but uneven p orbitals, which aren't counted, often outweigh it.", "The remaining notes are on the crystal's structure and ground state.", "The ground state leaves out spin–orbit coupling, which is strong on Ru, and can change or remove the moments, and with them the order and any gap."]}, "run_times": {"this_property": ["r²SCAN single point with electric field gradients, 2 runs (24 atoms, spin-polarised): 60 s (243 k-points) and 1.8 min (576 k-points) on 16 vCPUs (Intel Xeon).", "r²SCAN single point (24 atoms, 243 k-points, spin-polarised): 26 s on 16 vCPUs (AMD EPYC).", "Together these used 52 vCPU-minutes."]}}